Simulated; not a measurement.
{"formula": "YPt2Zn", "space_group": "R-3m", "property": "relaxed structure and formation energy", "method": {"name": "r²SCAN", "program": "our DFT code", "known_error": "On alloys and other crystals with few anions or none in our tests, it missed measured formation enthalpies by 0.05 eV per atom and volumes by 1.5% on average. Its competing phases and elements may have used any of our builds. Put on one zero, their energies agreed within 0.13 meV per atom in nine of ten, but about one magnetic run in fifty ended in another state."}, "notes": ["A learned potential took the relaxation's first steps, and DFT finished it. No distortion of lower symmetry was looked for, except any that an order of spins or orbitals brings, so the crystal may be unstable against one.", "The values with spin–orbit coupling rest on a further run, with no atom moved. All the others leave it out. In our tests on six compounds, our DFT code and VASP differed by 0.01 eV per atom on average in the coupling's effect on the formation energy.", "The hull is built from a list of measured and predicted phases of these elements, in the same method. Most of those were relaxed by a learned potential and then loosely by DFT, which in a few left the potential's cell as it was.", "In our tests the cohesive energies of 22 transition metals missed by 0.4 eV per atom on average, and a compound carries its elements' errors in proportion.", "The states at the Fermi level are averaged over about 0.1 eV.", "The formation energy is relative to hcp Y (ferromagnetic in r²SCAN, unlike the real metal; the moments lower that metal by about 40 meV per Y atom), fcc Pt and hcp Zn."], "structure": {"cell": {"a": 4.363, "c": 13.732}, "sites": [["Y", "3a", 0, 0, 0], ["Pt", "6c", 0, 0, 0.2142], ["Zn", "3b", 0, 0, 0.5]], "relaxed_in": "r²SCAN", "before_relaxation": {"source": "a calculated one from the Alexandria database", "space_group": "R-3m", "cell": {"a": 4.417, "c": 13.648}, "sites": [["Y", "3a", 0, 0, 0], ["Pt", "6c", 0, 0, 0.2159], ["Zn", "3b", 0, 0, 0.5]]}}, "values": {"formation_energy_eV_per_atom": -0.976, "energy_above_hull_meV_per_atom": 79, "cohesive_energy_eV_per_atom": 5.21, "band_gap_eV": 0.0, "states_at_fermi_level_per_eV_per_atom": 0.34, "unenhanced_sommerfeld_coefficient_mJ_per_K2_per_mol_of_atoms": 0.79, "density_g_per_cm3": 11.98, "volume_Å3_per_atom": 18.86, "magnetic_order": "none", "formation_energy_with_spin_orbit_eV_per_atom": -0.935, "band_gap_with_spin_orbit_eV": 0.0, "states_at_fermi_level_with_spin_orbit_per_eV_per_atom": 0.37, "dimensions_of_bonding": 3, "is_polar": false, "nearest_neighbours_Å": {"Pt–Zn": 2.6, "Y–Pt": 2.94}, "neighbours": {"Y": "8 Pt (2 at 2.94 and 6 at 3.00 Å) and 6 Zn at 3.40 Å", "Pt": "3 Zn at 2.60 Å, 3 Pt at 2.84 Å and 4 Y (1 at 2.94 and 3 at 3.00 Å)", "Zn": "6 Pt at 2.60 Å and 6 Y at 3.40 Å [distorted icosahedron]"}, "lowest_mixture_of_other_formulas": [{"formula": "Y6Pt13Zn4", "space_group": "Im-3m", "share_of_atoms": 0.523, "formation_energy_eV_per_atom": -1.118, "structure_is_by_analogy": true}, {"formula": "Y2Pt4Zn3", "space_group": "Cmce", "share_of_atoms": 0.409, "formation_energy_eV_per_atom": -0.977, "structure_is_from": "OQMD"}, {"formula": "YPtZn", "space_group": "Pnma", "share_of_atoms": 0.068, "formation_energy_eV_per_atom": -1.04, "structure_is_by_analogy": true}], "energy_above_that_mixture_meV_per_atom": 79}, "notes_on_the_results": {"notes": ["Another structure of this formula, one built by analogy in space group Fm-3m, lies 99 meV per atom above the crystal.", "No lower state came from starting with parallel spins."]}, "run_times": {"relaxation_and_ground_state": ["The learned potential PET-MAD, first guess at the structure, which DFT may not use (4 atoms): 15 s on 4 vCPUs (Intel Xeon).", "Our DFT code, r²SCAN single point, 4 runs (4 atoms): from 5 s (448 k-points, light settings) to 11 s (448 k-points, spin-polarised, light settings) on 4 vCPUs (Intel Xeon), summing to 35 s.", "Our DFT code, r²SCAN relaxation (4 atoms, 675 k-points, 5 steps): 10 s on 4 vCPUs (Intel Xeon).", "Our DFT code, r²SCAN relaxation (4 atoms, 2,700 k-points, 5 steps): 13 s on 16 vCPUs (Intel Xeon).", "Our DFT code, r²SCAN single point with band energies (4 atoms, 675 k-points, bands at 292 k-points): 14 s on 4 vCPUs (Intel Xeon).", "Our DFT code, r²SCAN single point with density of states (4 atoms, 1,960 k-points): 24 s on 4 vCPUs (Intel Xeon).", "Our DFT code, r²SCAN+SOC single point with density of states (4 atoms, 1,960 k-points): 17 s on 16 vCPUs (Intel Xeon).", "Together these used 15 vCPU-minutes."]}}